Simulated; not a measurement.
{"formula": "CoIrAl2", "space_group": "Fm-3m", "property": "optical response and colour of a metal", "method": {"name": "r²SCAN", "program": "dft", "known_error": "In our tests on 21 metals, its reflectance near 633 nm missed the measured one by 4 percentage points in the median, but by 19 to 28 in copper, TiN and AuAl₂, and in an earlier test by 38 in VN."}, "notes": ["The spectrum is that of independent particles, without local fields or spin–orbit coupling. The free electrons' damping isn't calculated, but taken as 0.1 eV. The transitions between bands are smeared by 0.1 eV, and their lifetimes, which would smooth peaks and dips, are left out.", "A reflectance is a flat surface's at normal incidence, and the colour is that of its mirror reflection in daylight. They and ε are means over polarisations. The film is free-standing and has that mean ε, and the sunlight is AM1.5G. The sphere is far smaller than the wavelength, and a value for a range is a mean over photon energy.", "These are the figures of the magnetic order that is given, and can change much with that order. The plasma energy and colour can be far off if the moments are false. Its magnetic order, with its orbitals, has less symmetry than the structure, and so adds to any difference between polarisations. Domains, or warmth, would average that part out.", "The lowest plasmon is taken as the first energy at which ε₁ rises through zero with an ε₂ under 2, or under 5 if that zero is sharp. The strongest peak of energy loss can lie far higher. Over 8 eV ε₁ often grazes zero, so the plasmon can be many eV wide, and another zero could have counted. Its energy hasn't been tested against measurement.", "The remaining notes are on the crystal's structure and ground state.", "r²SCAN can give a metal moments that are too large, or that the real one lacks, and can choose the wrong order."], "structure": {"cell": {"a": 5.865}, "sites": [["Co", "4a", 0, 0, 0], ["Ir", "4b", 0.5, 0.5, 0.5], ["Al", "8c", 0.25, 0.25, 0.25]], "relaxed_in": "r²SCAN", "starting_structure": "a calculated one from the Materials Project"}, "values": {"unscreened_plasma_energy_of_free_electrons_eV": 4.52, "lowest_plasmon_eV": 21.91, "interband_onset_eV": null, "reflectance_percent": {"450 nm": 45, "550 nm": 48, "633 nm": 54, "650 nm": 56}, "permittivity_at_633_nm": {"ε1": -2.3, "ε2": 17}, "interband_ε2": {"0.5 eV": 32, "0.75 eV": 26, "1 eV": 23, "1.25 eV": 19, "1.5 eV": 20, "2 eV": 16, "3 eV": 11, "5 eV": 7.0}, "plasmonic_quality_−ε1/ε2_at_633_nm": 0.13, "colour_CIELAB": {"L*": 75, "a*": 3, "b*": 4, "C*": 5}, "sunlight_absorbed_by_an_opaque_piece_percent": 46, "daylight_through_a_10_nm_film_percent": 30, "width_of_hyperbolic_range_eV": null, "absorption_of_a_small_sphere_in_water_um2_per_um3": {"400 to 700 nm": 18, "700 to 1350 nm": 6.2}, "mean_interband_ε2_from_800_to_2500_nm": 23}, "ground_state": {"method": "r²SCAN", "program": "dft", "energy_above_hull_meV_per_atom": 0, "magnetic_order": "antiferromagnetic"}, "notes_on_the_results": {"notes": ["The DFT code found the electrons' ground state again for the spectrum, with its own PAW datasets, at the structure that an earlier build had relaxed. The spectrum's ε₁ includes, at each photon energy, the part from the empty bands above those that are summed, and from the atoms' cores where their datasets allow that.", "The free electrons' plasma energy is 4.52 eV (4.5 along a, 4.5 along b and 4.5 along c). The mean ε₁ first rises through zero at 1.26 eV, but with an ε₂ of 20 that is too damped to count as a plasmon. The lowest zero that is sharp, or has little loss, is the plasmon at 21.91 eV.", "Up to 8 eV, the mean ε₂ of the transitions between bands has a local peak of 8.5 at 6.3 eV. It is already over 1 at 0.3 eV, the lowest energy that is looked at, so no onset is given. A clear window, in which it stays under 1 just above the plasmon, is looked for only where the plasmon lies under 5 eV.", "At 633 nm, depending on the polarisation, the reflectance runs from 53 to 56%, a contrast of 2 points by the unrounded values.", "Between 0.5 and 5 eV, a small sphere of it in water absorbs with its most prominent peak at 4.08 eV, where its cross-section for each volume is 46 μm² per μm³ and ε is −0.28 + 7.1i for the polarisation that absorbs most. The sphere's plasmon needs ε₁ near −3.5 and a small ε₂.", "From 2.68 eV to 3.37 eV, ε₁ is negative for one polarisation and positive for another, and that is the widest of several such stretches. But to count as hyperbolic it has to be larger in size than ε₂ in both, and no such range is 0.05 eV wide. Within that stretch it comes nearest at 3.00 eV, where ε is −1.8 + 12i along c and 1.9 + 11i along b.", "The order of its spins splits polarisations that the structure makes alike, so its contrast between polarisations and any hyperbolic range may owe something to that order, and aren't given as values.", "ε₁ only grazes zero at the plasmon of 21.91 eV, so a small change in ε₁ would remove that crossing. At energies just above the plasmon it stays under 0.04, and it turns negative again at 22.48 eV. Its widest positive stretch after that is from 22.67 eV to the spectrum's end, at 24.00 eV."]}, "run_times": {"this_property": ["r²SCAN single point with independent-particle optics (8 atoms, 2,048 k-points, 55 empty bands, k·p interpolation between the k-points, spin-polarised): 64 s on 16 vCPUs (Intel Xeon)."]}}